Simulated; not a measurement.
{"formula": "VS2", "space_group": "Fmm2", "property": "one free layer's structure and bands, and the energy to peel it off the crystal", "method": {"name": "r²SCAN+rVV10, with HSE06 for the gap that is marked so", "program": "dft", "known_error": "Layers with moments or a Hubbard U are all but untested against measurement, and in our tests of r²SCAN+rVV10 on others its exfoliation energies lay within the wide scatter of measurements for three crystals and 35% under the one measurement for a fourth, the gaps of 11 monolayers were on average a fifth narrower than tunnelling spectra give on a substrate (which itself narrows them), and the ionisation energies of three dichalcogenides were within 0.15 eV of the usual values on a substrate, so that with the narrow gaps their affinities came out 0.4 to 0.6 eV too large, while wide-gap BN's ionisation energy was 1.5 eV too small. Those tests were all without HSE06."}, "notes": ["Those differ slightly, which adds to the error of any difference between the runs, and can by itself fail a check.", "The layer's values leave out spin–orbit coupling.", "The free layer keeps the order of spins that it has within the crystal, though the crystal as a whole is antiferromagnetic, and no other was tried.", "The shortest contact between the crystal's layers is S–S.", "The layer was relaxed with about 14 Å of vacuum between its images, keeping its symmetry, and wasn't tested for distortions or unstable vibrations. Its cell is converged to about 0.3% by its stress, with any steps made between relaxations in fixed cells.", "The space group and the ground state are the bulk crystal's, as are the sizes of the errors in the later notes, though their warnings about the method hold for the layer too.", "The remaining notes are on the crystal's structure and ground state.", "r²SCAN+rVV10 can choose the wrong magnetic order, or give one to a crystal that really has none."], "caution": "Some of these results are doubtful; see the notes after them.", "structure": {"free_layer": {"layer_group_in_its_standard_setting": "p-6m2", "cell": {"a": 3.174, "b": 3.174, "gamma": 120.0}, "columns": ["element", "x", "y", "height_Å", "moment_within_its_sphere_μB"], "atoms": [["V", 0.0, 0.0, 0.0, 0.92], ["S", 0.6667, 0.3333, -1.481, -0.07], ["S", 0.6667, 0.3333, 1.481, -0.07]], "relaxed_in": "r²SCAN+rVV10"}, "bulk_crystal": {"cell": {"a": 3.181, "b": 12.305, "c": 5.487}, "sites": [["V", "4a", 0, 0, 0], ["S", "8c", 0, 0.1203, 0.3336]], "relaxed_in": "r²SCAN+rVV10", "starting_structure": "a calculated one from the Open Quantum Materials Database"}}, "values": {"exfoliation_energy_meV_per_Å2": 20.3, "exfoliation_energy_meV_per_atom": 59, "exfoliation_energy_from_a_better_stacking_meV_per_Å2": 21.7, "layer_band_gap_eV": 0.48, "layer_gap_is_direct": false, "layer_least_direct_gap_within_one_spin_eV": 0.79, "layer_valence_top_at": "Γ", "layer_conduction_bottom_at": "a point 0.8 of the way from Γ to M", "layer_band_gap_hse06_eV": 0.91, "layer_ionisation_energy_eV": 6.3, "layer_electron_affinity_eV": 5.82, "layer_magnetic_order": "ferromagnetic", "layer_net_moment_μB_per_formula_unit": 1.0, "layer_thickness_between_outermost_nuclei_Å": 2.96, "layer_strain_when_freed_percent": {"least": -0.2, "greatest": 0.2}, "layer_spacing_in_the_crystal_Å": 6.15, "shortest_contact_between_layers_Å": 3.57}, "ground_state": {"method": "r²SCAN+rVV10", "program": "dft", "energy_above_hull_meV_per_atom": 18, "magnetic_order": "antiferromagnetic"}, "notes_on_the_results": {"notes": ["By an estimate from runs of rigid layers, the crystal would gain 1.4 meV/Å² by sliding its layers to another stacking.", "The edges of the layer's gap belong to opposite spins.", "Where the edges lie is less sure than the gap, since other valleys may come close.", "In HSE06, by the DFT code, at the same positions and without spin–orbit coupling, the layer's gap is 0.91 eV. The crystal's gap in HSE06 is 0.73 eV.", "The remaining notes are on the crystal's structure and ground state.", "The crystal's relaxation moved far from the starting structure.", "Calculated moments can open a gap as narrow as this crystal's in one that is really a metal, as r²SCAN's do in TaSe₂, though a real gap may also be wider."]}, "run_times": {"this_property": ["r²SCAN+rVV10 single point, 7 runs (spin-polarised): from 10 s (3 atoms, 100 k-points, cell with vacuum) to 41 s (6 atoms, 300 k-points) on 4 vCPUs (AMD EPYC), summing to 2.8 min.", "r²SCAN+rVV10 single point, 7 runs (6 atoms, 300 k-points, spin-polarised): 10 to 14 s each on 16 vCPUs (AMD EPYC), summing to 83 s.", "r²SCAN+rVV10 relaxation in a fixed cell, 2 runs (3 atoms, 100 k-points, spin-polarised, cell with vacuum, 3 steps): 8 to 12 s each on 4 vCPUs (AMD EPYC).", "r²SCAN+rVV10 single point with band energies, 3 runs (3 atoms, 100 k-points, spin-polarised, cell with vacuum): from 12 s (bands at 21 k-points) to 29 s (bands at 117 k-points) on 4 vCPUs (AMD EPYC), summing to 60 s.", "HSE06 single point with band energies, 4 runs (spin-polarised): from 20 s (6 atoms, 60 k-points, bands at 7 k-points) to 22 s (6 atoms, 60 k-points, bands at 9 k-points) on 16 vCPUs (AMD EPYC), summing to 83 s.", "PBEsol+U single point, 5 runs (spin-polarised): from 5 s (3 atoms, 25 k-points, cell with vacuum) to 6 s (6 atoms, 30 k-points) on 4 vCPUs (AMD EPYC), summing to 27 s.", "HSE06 single point (3 atoms, 98 k-points, spin-polarised, cell with vacuum): 27 s on 16 vCPUs (AMD EPYC).", "PBEsol+U search for the lowest filling of the orbitals (6 atoms, 30 k-points, spin-polarised, light settings): 19 s on 4 vCPUs (AMD EPYC).", "HSE06 single point with band energies (6 atoms, 60 k-points, bands at 7 k-points, spin-polarised): 83 s on 16 vCPUs (AMD EPYC).", "Together these used 93 vCPU-minutes."]}}